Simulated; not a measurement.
{"formula": "Nd2Co3Al9", "space_group": "Cmcm", "property": "vacancy", "of": {"defect": "Co vacancy", "site": ["Co", "8e", 0.33, 0, 0], "charge": 0}, "method": {"name": "r²SCAN supercell, relaxed in a fixed cell", "program": "our DFT code", "known_error": "In 25 pure metals the vacancy's energy was 0.3 eV from the measured one on average and up to 1.1 eV off; no alloy or metallic compound was checked, and of magnetic compounds only two oxides, whose O vacancies were 0.3 and 0.9 eV too high."}, "notes": ["It is in a supercell of 84 atoms that repeats every 9.4 Å.", "The 4f electrons of Nd are held in the core, so their moments are left out, and their number can't change beside a vacancy.", "In the compound the chemical potential of Co is at most its element's, and wherever it is lower, the vacancy costs less by as much.", "An element's sites are numbered in the order in which the structure lists them.", "The remaining notes are on the crystal's structure and ground state.", "Nd is calculated as trivalent, with its 4f electrons held in the core, so their moment and levels are left out. Its PAW file is pslibrary's, regenerated with an added f projector that was set by agreement with VASP.", "r²SCAN puts the magnetic metals Cr, Fe and Co too low in energy beside many of their compounds, so one that has been made can seem unstable, most of all where that element is among its competing phases."], "structure": {"cell": {"a": 12.775, "b": 7.516, "c": 9.397}, "sites": [["Nd", "8g", 0.1601, 0.1681, 0.25], ["Co", "4a", 0, 0, 0], ["Co", "8e", 0.33, 0, 0], ["Al", "4c", 0, 0.871, 0.25], ["Al", "8f", 0, 0.3331, 0.033], ["Al", "8g", 0.1059, 0.556, 0.25], ["Al", "16h", 0.1679, 0.1674, 0.5699]], "relaxed_in": "r²SCAN", "starting_structure": "a calculated one from the Materials Project"}, "values": {"formation_energy_with_its_atom_put_in_its_element_eV": 2.18, "the_same_with_no_atom_moved_eV": 2.42, "element_as": "ferromagnetic fcc Co (space group Fm-3m, lower in r²SCAN than its usual form)", "change_of_net_moment_without_4f_moments_muB": 0.0}, "ground_state": {"method": "r²SCAN", "program": "our DFT code", "energy_above_hull_meV_per_atom": 24, "magnetic_order_without_4f_moments": "none"}, "notes_on_the_results": {"notes": ["Of the sites that DFT relaxed, the cheapest is Co2.", "Relaxing moves the nearest atoms: 8 Al by 0.09 Å outwards on average.", "A learned potential (PET-OMat) gave DFT its first guesses, and found no other low minimum by pushing the atoms around this vacancy. Also relaxed: Co1, 0.04 eV higher (its largest move is Al's 0.10 Å)."]}, "run_times": {"this_property": ["The learned potential PET-OMat, relaxations of a supercell with a vacancy (83 atoms, 2 defect positions): 43 s on 16 vCPUs (Intel Xeon).", "Our DFT code, r²SCAN relaxation in a fixed cell, 3 runs (16 k-points, 4 steps): from 26 s to 60 s (both of those: 83 atoms) on 16 vCPUs (AMD EPYC), summing to 2.1 min.", "Our DFT code, r²SCAN single point, 9 runs: from 21 s (28 atoms, 360 k-points) to 3.5 min (83 atoms, 120 k-points) on 16 vCPUs (AMD EPYC), summing to 12 min.", "Our DFT code, r²SCAN single point (28 atoms, 48 k-points): 21 s on 4 vCPUs (AMD EPYC).", "Together these used 3.9 vCPU-hours.", "Its runs, timed or not, include those on the perfect crystal, but not any shared ones behind its element's energy."]}}